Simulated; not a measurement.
{"formula": "Zr3Pd4Zn4", "space_group": "Immm", "property": "plasma frequency and Fermi velocity", "method": {"name": "r²SCAN", "program": "The DFT code and BoltzTraP2 26.3.1", "known_error": "In our tests on 28 metals, its plasma frequencies missed the measured ones by 13% in the median and were mostly too high, most of all in the magnets Fe and FeSn, at 1.7 and 2.6 times the measured."}, "notes": ["BoltzTraP2 interpolated the bands from 4248 irreducible k-points. The sums over the Fermi surface are at 300 K, without spin–orbit coupling. The plasma frequency is Drude's, unscreened. All electrons are taken to have one mean free path λ, which isn't calculated. Correlations that make electrons heavier are left out."], "values": {"plasma_frequency_eV": 4.12, "rms_fermi_velocity_1e5_m_per_s": 4.03, "resistivity_times_mean_free_path_1e-16_ohm_m2": 12.9, "lowest_plasma_frequency_eV": 2.52, "highest_plasma_frequency_eV": 5.06, "resistivity_times_mean_free_path_along_best_axis_1e-16_ohm_m2": 8.79, "resistivity_times_mean_free_path_along_worst_axis_1e-16_ohm_m2": 30.6}, "structure": {"cell": {"a": 2.893, "b": 4.404, "c": 28.269}, "sites": [["Zr", "2a", 0, 0, 0], ["Zr", "4j", 0.5, 0, 0.36], ["Pd", "4i", 0, 0, 0.4514], ["Pd", "4j", 0.5, 0, 0.1847], ["Zn", "4i", 0, 0, 0.2634], ["Zn", "4j", 0.5, 0, 0.0931]], "relaxed_in": "r²SCAN", "starting_structure": "a calculated one from the Alexandria database"}, "ground_state": {"method": "r²SCAN", "program": "dft", "energy_above_hull_meV_per_atom": 85, "magnetic_order": "none"}, "notes_on_the_results": {"notes": ["The plasma frequency is 5.06 eV along a, 4.35 along b and 2.52 along c, with a root mean square of 4.12. On their own k-mesh, these sums have 0.66 states per eV and atom at the Fermi level.", "The resistivity times λ is 8.79 × 10⁻¹⁶ Ω m² along a, 11.7 along b and 30.6 along c, with a harmonic mean of 12.9."]}, "run_times": {"this_property": ["r²SCAN single point with band energies, 13 runs (11 atoms, 240 k-points): from 12 s (bands at 107 k-points) to 53 s (bands at 1,062 k-points) on 16 vCPUs (AMD EPYC), summing to 6.3 min.", "BoltzTraP2, band interpolation and Boltzmann transport, 4 runs (11 atoms, 10 bands): from 4 s (107 irreducible k-points) to 13 s (1,587 irreducible k-points) on 4 vCPUs (Intel Xeon), summing to 27 s.", "BoltzTraP2, band interpolation and Boltzmann transport (11 atoms, 10 bands, 4,248 irreducible k-points): 56 s on 32 vCPUs (Intel Xeon).", "Together these used 2.2 vCPU-hours."]}}